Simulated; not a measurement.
{"material": "amorphous SiO₂/largely crystalline HfO₂ with an oxide layer of 75% In and 25% Ge", "family": "dipole layers between amorphous silica and largely crystalline hafnia", "design": {"dopant": "Ge", "codopant": "In", "share": 75}, "added_cations_1e14_per_cm2": {"Ge": 1.81, "In": 5.44}, "method": "Learned potentials made this structure. NEP89 quenched the two films, and PET-MAD relaxed them, and then, with every mass set to 25 u, melted the middle of the stack at 5000 K, held it at 3200 K for 4.5 ps, cooled it to 1400 K in 9 ps and then to 100 K, and relaxed it. r²SCAN at 500 eV (PAW, Γ point, dipole correction) then relaxed it for up to 12 steps, towards 0.12 eV/Å. Atoms tagged 0 stayed where the potentials put them, and those tagged 2 moved as one body. The undoped stacks' and crystalline oxides' values were calculated beforehand in the DFT code, with the same PAW files. A threshold shift is the vacuum step of a blank, which is the same stack with a layer of HfO₂, less this stack's.", "check_against_measurements": "This method missed its check: for six elements, differences between mean shifts were 0.32 V off, where 0.25 was allowed and predicting no change gives 0.44. That supports a large change's direction, and not its size. The other quantities are unchecked. No measured shift was compared for Ge. No measured shift was compared for In.", "limits": "There is no silicon channel, gate metal or fixed charge, and the layer was put at the interface by hand. The potentials have no explicit long-range electrostatics. PET-MAD's energies favour large dipoles more than r²SCAN's do, so it probably exaggerates differences between layers. The slab's free faces can set its gap. The melt's height is fixed by an assumed volume for each oxide, which the added thickness mostly repeats.", "note": "This is one small glass. Its step scatters from glass to glass by 0.6 to 1.2 V, depending on the layer, so only the mean of many is a prediction. A state's shares are as the DFT code divides it among the atoms, and another division would give other shares.", "zero_of_the_shifts": "The blank only adds HfO₂ to HfO₂, which should shift nothing, yet its vacuum step lies 0.26 ± 0.05 V from that of the stack with no layer, for an unknown cause. So the zero of these shifts is unsure by about that much, and those from the blank were mostly more negative than the measured ones. This layer's mean shift is negative from the blank and positive from the stack with no layer, so the calculation doesn't show which way it moves a threshold.", "threshold_shift_of_all_cells_V": {"mean": -0.143, "standard_error": 0.076, "cells": 127, "mean_from_the_stack_with_no_layer": 0.118}, "r2SCAN": {"vacuum_step_hafnia_less_silica_eV": -2.467, "slab_gap_eV": 2.653, "highest_filled_state_shares": {"Si": 0.03, "O": 0.96, "Hf": 0.0, "In": 0.01, "Ge": 0.0}, "lowest_empty_state_shares": {"Si": 0.03, "O": 0.53, "Hf": 0.04, "In": 0.36, "Ge": 0.04}, "threshold_shift_V": 0.162, "largest_force_left_eV_per_angstrom": 0.082, "dopants": {"Ge": {"effective_coordination_number": 3.97, "oxygen_bond_angstrom": 1.76, "share_of_its_oxygens_on_Si": 0.29, "share_of_its_oxygens_on_Hf": 0.43}, "In": {"effective_coordination_number": 4.19, "oxygen_bond_angstrom": 2.099, "share_of_its_oxygens_on_Si": 0.6, "share_of_its_oxygens_on_Hf": 0.35}}, "Si_O_Si_bridges": 39, "oxygens_on_one_Si": 18, "O_O_bonds": 0}, "structure_from_the_learned_potentials": {"cell_angstrom": [10.5, 10.5, 29.0], "elements": "Si O Si Si Si O O Si O O Si O O O O O Si O Si O O O O Si O Si Si O O O O Si O O O Si Si Si O O O Si Si Si Si O Si O O O O O O Si O O Si O O O O O O O O O Si O O Si O O Hf Hf O O O O Hf O Hf O O O O O O O Hf O O O O Hf Hf O O O Hf Hf O O Hf Hf O O O Hf O O O O O O O Hf Hf O Hf O O O O O O O O Hf O Hf O Hf Hf O O Hf O Hf O Hf O Hf Hf O O O O In O O O In O In In O Ge In O O Ge O In O O", "tags": "000101000001100001110101011000110100001110110110101011000011010011101011212221211122111211212222122122212211221122212211112211121211211221221111111111111111111111111", "positions_angstrom": [[4.517, 4.554, 6.165], [3.075, 4.313, 6.858], [4.161, 9.939, 6.182], [7.471, 8.8, 12.539], [8.043, 7.101, 6.247], [4.233, 0.966, 10.212], [4.951, 3.144, 5.508], [3.866, 0.668, 8.663], [1.1, 3.578, 8.525], [8.564, 9.489, 8.613], [5.426, 1.963, 6.525], [8.642, 8.897, 13.717], [0.257, 5.247, 12.128], [9.339, 2.092, 8.253], [1.422, 2.11, 6.417], [8.844, 5.83, 5.651], [1.598, 0.598, 6.998], [4.213, 1.926, 12.721], [3.573, 2.12, 11.217], [8.217, 9.238, 11.173], [9.036, 8.365, 6.309], [5.344, 5.241, 12.047], [6.899, 2.22, 7.091], [9.518, 4.204, 11.909], [2.257, 0.732, 8.477], [4.392, 5.243, 10.689], [9.415, 9.308, 10.048], [7.51, 6.721, 7.745], [4.508, 1.939, 7.879], [8.569, 0.456, 6.356], [2.163, 9.604, 11.408], [1.099, 0.359, 11.4], [5.689, 4.797, 7.272], [6.848, 5.079, 14.104], [2.621, 10.382, 5.962], [6.006, 6.187, 8.044], [9.541, 4.578, 6.366], [8.461, 1.982, 6.872], [3.128, 6.232, 10.753], [5.485, 5.826, 9.56], [3.996, 2.165, 16.25], [9.264, 9.726, 7.146], [2.632, 5.729, 15.684], [6.83, 5.647, 12.542], [1.624, 3.633, 6.972], [1.967, 1.757, 11.208], [10.066, 2.812, 14.737], [5.227, 0.574, 5.71], [6.187, 9.656, 12.956], [0.638, 4.596, 6.107], [1.872, 5.32, 17.094], [5.017, 7.252, 7.323], [10.354, 7.981, 10.053], [8.719, 8.642, 15.314], [9.304, 4.631, 8.0], [4.519, 5.859, 5.174], [5.155, 7.275, 5.696], [0.322, 10.137, 7.191], [7.062, 7.225, 12.466], [3.896, 3.65, 10.653], [6.736, 7.377, 5.313], [1.101, 7.512, 13.018], [4.384, 8.617, 5.275], [4.37, 9.854, 7.821], [9.501, 3.29, 13.285], [9.773, 3.488, 10.484], [0.563, 6.061, 13.51], [8.979, 3.137, 5.85], [4.866, 9.98, 15.945], [10.008, 3.449, 8.885], [1.1, 2.43, 14.772], [3.93, 4.684, 15.834], [3.695, 2.93, 22.306], [5.498, 1.52, 19.793], [8.938, 1.519, 21.821], [3.697, 1.558, 23.78], [1.947, 4.048, 22.004], [0.278, 0.182, 19.97], [0.196, 2.933, 22.301], [9.145, 1.561, 15.292], [1.795, 1.566, 19.609], [5.328, 2.966, 18.379], [5.443, 1.519, 21.82], [3.692, 6.818, 23.751], [2.673, 10.218, 14.702], [1.974, 8.181, 18.155], [9.072, 0.104, 18.134], [1.95, 9.304, 21.992], [5.496, 6.792, 19.602], [3.312, 5.302, 19.501], [7.195, 4.378, 23.825], [7.039, 3.946, 16.358], [3.692, 4.376, 23.826], [0.198, 8.188, 22.272], [5.443, 5.526, 23.39], [8.944, 4.045, 22.009], [10.271, 8.947, 15.754], [3.701, 9.614, 23.81], [8.948, 0.263, 23.398], [8.341, 5.434, 15.647], [5.443, 4.046, 22.014], [0.197, 4.378, 23.819], [7.198, 8.184, 22.276], [1.998, 6.803, 19.674], [0.194, 6.818, 23.744], [5.441, 6.773, 21.798], [0.336, 0.374, 12.832], [8.973, 6.627, 19.593], [5.452, 9.302, 21.995], [1.947, 6.778, 21.794], [7.267, 5.499, 19.866], [3.751, 7.814, 20.175], [7.192, 1.56, 23.782], [0.199, 9.615, 23.81], [0.197, 1.559, 23.771], [8.973, 1.413, 19.673], [3.699, 8.185, 22.274], [7.192, 6.818, 23.753], [3.72, 4.173, 17.943], [1.589, 0.374, 17.806], [3.156, 7.236, 15.641], [0.22, 2.737, 20.097], [8.939, 6.774, 21.795], [7.202, 9.615, 23.816], [7.203, 2.72, 20.141], [4.429, 0.316, 18.515], [0.211, 7.979, 20.115], [1.947, 5.526, 23.383], [9.901, 3.988, 15.907], [7.192, 2.932, 22.307], [9.01, 8.126, 18.236], [7.366, 9.326, 18.343], [8.945, 5.526, 23.385], [7.122, 0.192, 19.796], [7.22, 8.001, 20.058], [5.45, 0.264, 23.399], [1.951, 1.521, 21.819], [7.129, 4.079, 18.419], [8.947, 9.303, 21.993], [1.95, 0.264, 23.396], [7.711, 9.77, 16.011], [0.232, 9.368, 18.425], [0.109, 4.117, 17.962], [5.59, 8.23, 18.099], [0.269, 5.513, 19.404], [1.889, 2.987, 18.08], [8.964, 2.919, 18.292], [1.689, 7.665, 10.914], [5.436, 5.433, 18.102], [7.934, 7.344, 15.858], [8.78, 5.437, 17.757], [2.075, 1.242, 16.001], [3.618, 2.37, 20.202], [4.626, 0.162, 13.763], [0.92, 9.34, 13.978], [10.4, 0.108, 10.292], [4.983, 0.902, 16.952], [5.512, 3.607, 14.933], [6.727, 1.117, 17.298], [9.703, 6.138, 14.347], [7.577, 1.014, 15.703], [1.749, 5.365, 14.383], [3.766, 8.548, 17.06], [6.255, 1.606, 14.686], [8.049, 4.883, 11.789]]}, "structure_after_r2SCAN": {"cell_angstrom": [10.5, 10.5, 29.0], "elements": "Si O Si Si Si O O Si O O Si O O O O O Si O Si O O O O Si O Si Si O O O O Si O O O Si Si Si O O O Si Si Si Si O Si O O O O O O Si O O Si O O O O O O O O O Si O O Si O O Hf Hf O O O O Hf O Hf O O O O O O O Hf O O O O Hf Hf O O O Hf Hf O O Hf Hf O O O Hf O O O O O O O Hf Hf O Hf O O O O O O O O Hf O Hf O Hf Hf O O Hf O Hf O Hf O Hf Hf O O O O In O O O In O In In O Ge In O O Ge O In O O", "tags": "000101000001100001110101011000110100001110110110101011000011010011101011212221211122111211212222122122212211221122212211112211121211211221221111111111111111111111111", "positions_angstrom": [[4.517, 4.554, 6.165], [3.075, 4.313, 6.858], [4.161, 9.939, 6.182], [7.439, 8.893, 12.365], [8.043, 7.101, 6.247], [4.217, 1.006, 10.209], [4.951, 3.144, 5.508], [3.866, 0.668, 8.663], [1.1, 3.578, 8.525], [8.564, 9.489, 8.613], [5.426, 1.963, 6.525], [8.633, 8.932, 13.509], [0.265, 5.306, 12.028], [9.339, 2.092, 8.253], [1.422, 2.11, 6.417], [8.844, 5.83, 5.651], [1.598, 0.598, 6.998], [4.158, 2.106, 12.63], [3.532, 2.219, 11.116], [8.242, 9.325, 11.059], [9.036, 8.365, 6.309], [5.29, 5.251, 11.978], [6.899, 2.22, 7.091], [9.457, 4.352, 11.795], [2.257, 0.732, 8.477], [4.359, 5.288, 10.608], [9.459, 9.362, 9.996], [7.51, 6.721, 7.745], [4.508, 1.939, 7.879], [8.569, 0.456, 6.356], [2.191, 9.703, 11.392], [1.109, 0.447, 11.354], [5.689, 4.797, 7.272], [6.843, 5.263, 13.898], [2.621, 10.382, 5.962], [6.006, 6.187, 8.044], [9.541, 4.578, 6.366], [8.461, 1.982, 6.872], [3.125, 6.307, 10.662], [5.506, 5.859, 9.555], [4.03, 2.28, 15.635], [9.264, 9.726, 7.146], [2.701, 5.973, 15.528], [6.781, 5.784, 12.343], [1.624, 3.633, 6.972], [1.936, 1.855, 11.126], [10.055, 3.01, 14.544], [5.227, 0.574, 5.71], [6.191, 9.807, 12.722], [0.638, 4.596, 6.107], [2.08, 5.829, 17.078], [5.017, 7.252, 7.323], [10.407, 8.045, 9.991], [8.682, 8.754, 15.105], [9.304, 4.631, 8.0], [4.519, 5.859, 5.174], [5.155, 7.275, 5.696], [0.322, 10.137, 7.191], [6.914, 7.363, 12.228], [3.85, 3.718, 10.509], [6.736, 7.377, 5.313], [1.146, 7.593, 12.872], [4.384, 8.617, 5.275], [4.37, 9.854, 7.821], [9.306, 3.496, 13.19], [9.741, 3.495, 10.469], [0.566, 6.17, 13.379], [8.979, 3.137, 5.85], [5.047, 10.202, 15.573], [10.008, 3.449, 8.885], [1.096, 2.707, 14.371], [3.877, 4.829, 15.676], [3.606, 3.261, 21.875], [5.41, 1.761, 19.368], [8.85, 1.85, 21.39], [3.609, 1.889, 23.349], [1.859, 4.379, 21.573], [0.173, 0.49, 19.582], [0.108, 3.264, 21.87], [9.25, 1.715, 15.157], [1.704, 1.83, 19.18], [5.265, 3.146, 17.888], [5.355, 1.85, 21.389], [3.604, 7.149, 23.32], [2.66, 10.253, 14.762], [1.903, 8.533, 17.697], [8.967, 0.337, 17.759], [1.862, 9.636, 21.561], [5.356, 7.085, 19.214], [3.416, 5.678, 19.368], [7.107, 4.71, 23.394], [7.014, 4.12, 16.071], [3.604, 4.707, 23.395], [0.11, 8.519, 21.841], [5.355, 5.857, 22.959], [8.855, 4.376, 21.578], [10.225, 9.058, 15.601], [3.613, 9.945, 23.379], [8.86, 0.594, 22.967], [8.312, 5.598, 15.384], [5.355, 4.377, 21.583], [0.109, 4.709, 23.388], [7.11, 8.516, 21.845], [1.944, 7.101, 19.163], [0.106, 7.149, 23.313], [5.352, 7.104, 21.367], [0.381, 0.466, 12.806], [8.884, 6.902, 19.224], [5.364, 9.634, 21.564], [1.859, 7.109, 21.363], [7.185, 5.797, 19.527], [3.636, 8.2, 19.748], [7.104, 1.891, 23.351], [0.111, 9.947, 23.379], [0.109, 1.89, 23.34], [8.853, 1.608, 19.287], [3.611, 8.516, 21.843], [7.104, 7.149, 23.322], [3.651, 4.442, 17.854], [1.429, 0.71, 17.429], [3.251, 7.434, 15.234], [0.162, 3.062, 19.641], [8.851, 7.105, 21.364], [7.114, 9.946, 23.384], [7.055, 2.996, 19.75], [4.281, 0.616, 18.067], [0.177, 8.289, 19.677], [1.858, 5.857, 22.952], [9.924, 4.175, 15.718], [7.104, 3.263, 21.876], [8.902, 8.374, 17.87], [7.242, 9.555, 17.953], [8.857, 5.857, 22.954], [7.013, 0.451, 19.428], [7.113, 8.296, 19.671], [5.362, 0.595, 22.968], [1.863, 1.853, 21.388], [7.025, 4.347, 18.096], [8.859, 9.634, 21.562], [1.862, 0.595, 22.965], [7.709, 9.952, 15.699], [0.136, 9.625, 17.992], [-0.03, 4.298, 17.791], [5.473, 8.495, 17.698], [0.2, 5.802, 19.107], [1.818, 3.276, 17.65], [8.834, 3.131, 17.978], [1.744, 7.771, 10.808], [5.371, 5.656, 17.789], [7.845, 7.488, 15.64], [8.731, 5.636, 17.482], [2.036, 1.548, 15.645], [3.532, 2.789, 19.711], [4.723, 0.37, 13.55], [0.984, 9.384, 13.88], [10.426, 0.169, 10.252], [4.996, 1.166, 16.546], [5.448, 3.793, 14.663], [6.719, 1.296, 16.986], [9.672, 6.339, 14.136], [7.634, 1.205, 15.416], [1.669, 5.516, 14.368], [3.655, 8.929, 16.534], [6.402, 1.839, 14.352], [8.036, 5.095, 11.572]]}, "run_times": ["melt and quench of 2 cells with the learned potential PET-MAD, 64 runs (165 atoms): 2,403 to 6,592 s each on 4 vCPUs (AMD EPYC, Intel Xeon).", "r²SCAN relaxation, 128 runs (165 atoms): 144 to 1,420 s each on 16 vCPUs (AMD EPYC, Intel Xeon).", "HSE06 single point, 4 runs (165 atoms): 436 to 690 s each on 16 vCPUs (AMD EPYC, Intel Xeon)."]}